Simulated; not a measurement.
{"layers_of": "Mo", "formula": "Mo", "series": "Only the coverage changes.", "face": "β-Mo₂N(001)", "about": "Part of a network of reactions for the thermal atomic layer deposition of Mo2N on itself. The slab was cut from the crystal at rev-vdW-DF2's lattice (a = 4.244, c = 7.987 Å), and is 10.3 Å thick, with its lowest 67% of atoms held and Mo and N outermost. In rev-vdW-DF2 it had the lowest surface energy of 12 endings with the film's own formula, of 8 low-index faces that aren't polar, each in its smallest cell. In rev-vdW-DF2's tests of this slab with Cl, CO and an adatom, a finer k-mesh than the energies' moved an energy of adsorption by up to 0.03 eV (1.3%), a wider cell (where the site was the same) by 0.01 eV (0.4%), and more held layers by 0.01 eV (0.6%), where the percentages are of those energies' mean size. In rev-vdW-DF2 3.5% of the bulk crystal's phonon modes are imaginary, down to 125i cm⁻¹, so it may distort, though this slab didn't. By that functional's static energies this ending would take up more N wherever the film is stable, so a lone fragment here binds to a face that would probably be partly covered. Vibrations are taken on a rigid slab, so by the reduced mass the stretch of a bond to one of its N, other than H's, can be a quarter or more too low. The film is taken to be this form of the crystal, though it may grow in another, or be amorphous.", "method": "Plane-wave PAW DFT in our DFT code. rev-vdW-DF2 made the structures and vibrations, from starts that learned potentials proposed, and r²SCAN+rVV10, optB88-vdW and RPBE are single points on those structures. optB88-vdW is close kin to rev-vdW-DF2, so their agreement shows little. RPBE has no dispersion, so it binds large fragments too weakly, to the slab and to each other. A star marks what is adsorbed. Energies are electronic, with no zero-point energy unless they say so. PET-MAD ran with D3 dispersion. The slab is Mo72N36, with its lowest 72 atoms held, in a cell of 1.08 nm² by 27.5 Å, with a dipole correction. Its k-mesh is 2×2 shifted for structures and 3×3 shifted for energies, which are extrapolated from a Gaussian smearing of 0.2 eV. Each energy had a search for lower electronic states. rev-vdW-DF2's also tested for a magnet, and the other methods have spin only where it found one. Each layer is the lowest that was found with every copy whole and touching the slab, and with no atom of the slab over about 1.8 Å from its site. It has to repeat with the cell, so an order that doesn't fit is missed. Copies may not come within bonding distance, of about 1.25 single bonds, except by metal, Si or B atoms, or as bare P. Nothing here tests a layer against breaking up, or against a compound of the film.", "known_errors": ["Against 9 binding energies of H, O and small molecules on Ru, Rh and Ir, derived from measurements, the mean absolute error was 0.33 eV (29% of the mean size) in rev-vdW-DF2, 0.49 (43%) in r²SCAN+rVV10, 0.33 (29%) in optB88-vdW and 0.29 (25%) in RPBE. In rev-vdW-DF2, all of them were too strong. RPBE's error is mostly that of NH₃ and two alkanes, which it binds too weakly or not at all. In rev-vdW-DF2, 7 differences between them of over 0.2 eV (0.61 on average) were 25% off, and 100% had the right sign. So rev-vdW-DF2 missed our pass mark (0.2 eV and 25%, with differences under 50% off and 85% right in sign). Trends between faces are barely tested. No measured case had a halogen, a precursor or a large ligand, or was on Mo or a compound.", "Against the 7 densest layers seen in vacuum on Ru and Rh, the mean absolute error was 0.10 of a layer (17% of the mean size) in rev-vdW-DF2, 0.14 (23%) in r²SCAN+rVV10, 0.10 (17%) in optB88-vdW and 0.08 (14%) in RPBE. Ours end where one more molecule binds by under 30 kT, partly at assumed temperatures, and Cl's and Br's were 56% and 31% too dense in rev-vdW-DF2, though slow sticking may limit the measured ones. Against 2 measured falls of binding with coverage on Ru, the mean absolute error was 0.18 eV (41% of the mean size) in rev-vdW-DF2, 0.15 (34%) in r²SCAN+rVV10, 0.18 (40%) in optB88-vdW and 0.07 (16%) in RPBE. So rev-vdW-DF2 met our pass mark (20% in the layers, and 0.2 eV and 50% in the falls). No measured case was of a large ligand, or on Mo or a compound.", "For 42 random fragments and faces, a search twice as long from another seed differed by 0.010 eV a copy on average over 216 counts (4% of their mean change with coverage), and 0.24 at worst, where no atom of the slab had moved by over 0.8 Å. Where one had, it was 0.037 eV a copy on average over 69 counts (11% of their mean change with coverage), and 0.23 at worst.", "In 54 random cases with no spin in the narrower cells, VASP's r²SCAN+rVV10 gave the changes in a copy's mean energy with coverage within 0.011 eV of this program's on average (2.4% of their mean size), and 0.05 eV at worst."], "search": "At each count the learned potential PET-MAD began 64 to 80 relaxations, of ordered and random arrangements and of changes to the lowest. Another learned potential also ranked the lowest, with short anneals. DFT relaxed up to 4 of each count, and a lower one may exist.", "reaction": "Mo(solid) → Mo*", "how_to_read": "A further copy's energy is the mean for those added since the row before. Structures have z from the clean slab's highest atom. Only the last listed copy vibrates, with everything else still, and it needn't be a typical one.", "clean_face_in_rev-vdW-DF2": {"sides_Å": [[12.0, 0.0], [-3.0, 9.0]], "repeats_of_its_smallest_cell": 6, "work_function_eV": 4.15, "highest_atoms_Å": "Mo 4.51 4.50 -2.17; Mo 7.51 1.50 -2.17; Mo -1.49 4.50 -2.17; Mo 1.51 1.50 -2.17; Mo 1.51 7.50 -2.16; Mo 7.51 7.50 -2.17; N 6.01 6.00 -2.27; N 9.01 3.00 -2.27; N 0.01 6.00 -2.27; N 3.01 3.00 -2.27; N 6.01 0.00 -2.26; N 0.01 0.00 -2.27; Mo 7.51 4.50 -2.06; Mo 10.51 1.50 -2.06; Mo 1.51 4.50 -2.06; Mo 4.51 1.50 -2.06; Mo 4.51 7.50 -2.06; Mo -1.49 7.50 -2.06; Mo 6.01 3.00 -0.35; Mo 9.01 0.00 -0.34; Mo 0.01 3.00 -0.35; Mo 3.01 0.00 -0.35; Mo 3.01 6.00 -0.34; Mo 9.01 6.00 -0.34; N 4.51 4.50 0.00; N 7.51 1.50 0.00; N -1.49 4.50 0.00; N 1.51 1.50 0.00; N 1.51 7.50 0.00; N 7.51 7.50 0.00; Mo 6.01 6.00 -0.27; Mo 9.01 3.00 -0.27; Mo 0.01 6.00 -0.27; Mo 3.01 3.00 -0.27; Mo 6.01 0.00 -0.27; Mo 0.01 0.00 -0.27"}, "layers": [{"copies": 1, "per_nm²": 0.9, "each_further_copy_eV": {"rev-vdW-DF2": 2.04, "r²SCAN+rVV10": 2.27, "optB88-vdW": 1.96, "RPBE": 2.14, "range": "0.31 eV, 15% of their mean size (0.31 eV without RPBE)", "signs": "agree"}, "in_rev-vdW-DF2": {"copies_by_their_bonds": {"Mo to 5 Mo": 1}, "bonds_to_the_slab_Å": {"Mo–Mo": "2.54 to 3.36"}, "mean_bader_charge_e": -0.07, "work_function_eV": 3.9, "largest_move_of_a_slab_atom_Å": 0.12, "the_last_copy's_wavenumbers_cm-1": "68 94 172", "structure_Å": "Mo 4.51 1.50 1.27"}}, {"copies": 4, "per_nm²": 3.7, "each_further_copy_eV": {"rev-vdW-DF2": 1.06, "r²SCAN+rVV10": 1.16, "optB88-vdW": 1.02, "RPBE": 1.1, "range": "0.14 eV, 13% of their mean size (0.14 eV without RPBE)", "signs": "agree"}, "mean_of_all_copies_eV": {"rev-vdW-DF2": 1.3, "r²SCAN+rVV10": 1.44, "optB88-vdW": 1.26, "RPBE": 1.36}, "in_rev-vdW-DF2": {"copies_by_their_bonds": {"Mo to 3 Mo and 1 N": 2, "Mo to 4 Mo": 2}, "bonds_to_the_slab_Å": {"Mo–Mo": "2.65 to 3.07", "Mo–N": "2.11"}, "to_the_nearest_other_copy_Å": "2.40", "contacts_of_bonding_length_between_copies": {"Mo–Mo": 5}, "mean_bader_charge_e": 0.11, "work_function_eV": 4.33, "largest_move_of_a_slab_atom_Å": 0.16, "the_last_copy_is_bonded": "Mo to 3 Mo and 1 N", "the_last_copy's_wavenumbers_cm-1": "135 152 213", "structure_Å": "Mo 1.99 1.02 1.83; Mo 4.36 1.34 1.55; Mo -1.34 7.66 1.55; Mo 1.03 7.98 1.83"}}, {"copies": 6, "per_nm²": 5.6, "each_further_copy_eV": {"rev-vdW-DF2": 0.75, "r²SCAN+rVV10": 0.74, "optB88-vdW": 0.71, "RPBE": 0.77, "range": "0.06 eV, 8% of their mean size (0.04 eV without RPBE)", "signs": "agree"}, "mean_of_all_copies_eV": {"rev-vdW-DF2": 1.12, "r²SCAN+rVV10": 1.21, "optB88-vdW": 1.08, "RPBE": 1.16}, "in_rev-vdW-DF2": {"copies_by_their_bonds": {"Mo to 4 Mo": 3, "Mo to 4 Mo and 1 N": 2, "Mo to 3 Mo and 1 N": 1}, "bonds_to_the_slab_Å": {"Mo–Mo": "2.44 to 3.28", "Mo–N": "2.00 to 2.06"}, "to_the_nearest_other_copy_Å": "2.38 to 2.47", "contacts_of_bonding_length_between_copies": {"Mo–Mo": 10}, "mean_bader_charge_e": 0.1, "work_function_eV": 4.33, "largest_move_of_a_slab_atom_Å": 0.33, "the_last_copy_is_bonded": "Mo to 3 Mo and 1 N", "the_last_copy's_wavenumbers_cm-1": "101 140 223", "structure_Å": "Mo 7.03 4.10 1.65; Mo 4.66 4.64 1.66; Mo 4.34 7.42 1.54; Mo 7.16 1.34 1.73; Mo 4.79 1.60 1.66; Mo 1.98 8.07 1.89"}}, {"copies": 8, "per_nm²": 7.4, "mean_of_all_copies_eV": {"rev-vdW-DF2": 1.01, "r²SCAN+rVV10": 1.08, "optB88-vdW": 0.96, "RPBE": 1.03}, "in_rev-vdW-DF2": {"copies_by_their_bonds": {"Mo to 4 Mo": 3, "Mo to 4 Mo and 1 N": 3, "Mo to 3 Mo": 1, "Mo to 3 Mo and 1 N": 1}, "bonds_to_the_slab_Å": {"Mo–Mo": "2.37 to 3.35", "Mo–N": "1.92 to 2.07"}, "to_the_nearest_other_copy_Å": "2.42 to 2.62", "contacts_of_bonding_length_between_copies": {"Mo–Mo": 16}, "mean_bader_charge_e": 0.11, "work_function_eV": 4.52, "largest_move_of_a_slab_atom_Å": 1.15, "the_last_copy_is_bonded": "Mo to 3 Mo and 1 N", "the_last_copy's_wavenumbers_cm-1": "128 182 225", "structure_Å": "Mo 7.22 4.43 1.59; Mo 4.85 4.87 1.78; Mo 4.67 7.63 1.61; Mo 7.47 1.46 1.71; Mo 7.17 7.11 1.77; Mo 4.96 1.94 1.63; Mo 9.87 0.78 1.70; Mo 2.12 8.34 1.93"}}, {"copies": 10, "per_nm²": 9.3, "mean_of_all_copies_eV": {"rev-vdW-DF2": 0.98, "r²SCAN+rVV10": 1.04, "optB88-vdW": 0.93, "RPBE": 1.0}, "in_rev-vdW-DF2": {"copies_by_their_bonds": {"Mo to 4 Mo": 5, "Mo to 4 Mo and 1 N": 3, "Mo to 3 Mo and 1 N": 2}, "bonds_to_the_slab_Å": {"Mo–Mo": "2.40 to 3.35", "Mo–N": "1.92 to 2.03"}, "to_the_nearest_other_copy_Å": "2.41 to 2.66", "contacts_of_bonding_length_between_copies": {"Mo–Mo": 18}, "mean_bader_charge_e": 0.13, "work_function_eV": 4.57, "largest_move_of_a_slab_atom_Å": 1.3, "the_last_copy_is_bonded": "Mo to 3 Mo and 1 N", "the_last_copy's_wavenumbers_cm-1": "127 186 235", "structure_Å": "Mo 4.57 7.40 1.40; Mo 1.83 4.59 1.53; Mo 5.01 1.93 1.57; Mo 7.52 1.45 1.69; Mo 4.49 4.63 1.69; Mo 6.96 7.42 1.76; Mo 10.23 1.37 1.61; Mo 9.77 3.95 1.97; Mo 7.31 4.31 1.60; Mo 0.68 2.13 1.80"}}, {"copies": 12, "per_nm²": 11.1, "mean_of_all_copies_eV": {"rev-vdW-DF2": 0.87, "r²SCAN+rVV10": 0.91, "optB88-vdW": 0.84, "RPBE": 0.94}, "in_rev-vdW-DF2": {"copies_by_their_bonds": {"Mo to 4 Mo": 6, "Mo to 4 Mo and 1 N": 6}, "bonds_to_the_slab_Å": {"Mo–Mo": "2.52 to 3.12", "Mo–N": "2.01 to 2.06"}, "to_the_nearest_other_copy_Å": "2.53 to 3.02", "contacts_of_bonding_length_between_copies": {"Mo–Mo": 22}, "mean_bader_charge_e": 0.11, "work_function_eV": 4.49, "largest_move_of_a_slab_atom_Å": 0.34, "the_last_copy_is_bonded": "Mo to 4 Mo and 1 N", "the_last_copy's_wavenumbers_cm-1": "83 137 234", "structure_Å": "Mo 10.69 1.61 1.48; Mo 4.45 7.51 1.46; Mo 1.51 4.53 1.42; Mo -1.38 7.66 1.45; Mo 7.54 4.50 1.66; Mo 4.40 1.35 1.45; Mo 10.14 4.41 1.69; Mo 7.31 1.98 1.68; Mo 1.49 7.53 1.72; Mo 1.46 1.48 1.72; Mo 7.57 7.03 1.70; Mo 5.00 4.37 1.68"}}, {"copies": 14, "per_nm²": 13.0, "each_further_copy_eV": {"rev-vdW-DF2": 0.39, "r²SCAN+rVV10": 0.49, "optB88-vdW": 0.37, "RPBE": 0.41, "range": "0.12 eV, 29% of their mean size (0.12 eV without RPBE)", "signs": "agree"}, "mean_of_all_copies_eV": {"rev-vdW-DF2": 0.8, "r²SCAN+rVV10": 0.85, "optB88-vdW": 0.77, "RPBE": 0.87}, "in_rev-vdW-DF2": {"copies_by_their_bonds": {"Mo to 4 Mo and 1 N": 6, "Mo to 4 Mo": 6, "Mo to 1 Mo": 2}, "bonds_to_the_slab_Å": {"Mo–Mo": "2.48 to 3.17", "Mo–N": "2.02 to 2.06"}, "to_the_nearest_other_copy_Å": "2.45 to 2.92", "contacts_of_bonding_length_between_copies": {"Mo–Mo": 32}, "mean_bader_charge_e": 0.1, "work_function_eV": 4.36, "largest_move_of_a_slab_atom_Å": 0.33, "the_last_copy_is_bonded": "Mo to 4 Mo", "the_last_copy's_wavenumbers_cm-1": "130 153 163", "structure_Å": "Mo 7.61 7.48 1.71; Mo 4.50 4.32 1.75; Mo 3.01 6.08 2.73; Mo 10.58 4.68 1.72; Mo 7.48 4.58 1.41; Mo -1.63 7.54 1.53; Mo 4.70 7.63 1.55; Mo 0.02 6.21 2.96; Mo 10.20 1.31 1.53; Mo 7.34 1.33 1.69; Mo 2.01 1.27 1.69; Mo 4.61 1.62 1.51; Mo 1.44 7.93 1.74; Mo 1.46 4.36 1.64"}}, {"copies": 18, "per_nm²": 16.7, "each_further_copy_eV": {"rev-vdW-DF2": -0.22, "r²SCAN+rVV10": -0.21, "optB88-vdW": -0.29, "RPBE": -0.22, "range": "0.08 eV, 34% of their mean size (0.08 eV without RPBE)", "signs": "agree"}, "mean_of_all_copies_eV": {"rev-vdW-DF2": 0.57, "r²SCAN+rVV10": 0.62, "optB88-vdW": 0.54, "RPBE": 0.63}, "in_rev-vdW-DF2": {"copies_by_their_bonds": {"Mo to 4 Mo": 6, "Mo to 1 Mo": 6, "Mo to 4 Mo and 1 N": 6}, "bonds_to_the_slab_Å": {"Mo–Mo": "2.73 to 3.29", "Mo–N": "2.06"}, "to_the_nearest_other_copy_Å": "2.51 to 2.54", "contacts_of_bonding_length_between_copies": {"Mo–Mo": 48}, "mean_bader_charge_e": 0.09, "work_function_eV": 3.38, "largest_move_of_a_slab_atom_Å": 0.35, "the_last_copy_is_bonded": "Mo to 4 Mo and 1 N", "the_last_copy's_wavenumbers_cm-1": "167 189 247", "structure_Å": "Mo 1.51 4.50 1.65; Mo 4.51 1.50 1.65; Mo 4.51 7.50 1.65; Mo 7.51 4.50 1.65; Mo 10.51 1.50 1.65; Mo -1.49 7.51 1.65; Mo 6.01 9.01 3.05; Mo 9.01 6.00 3.05; Mo 0.01 3.00 3.05; Mo 3.01 0.00 3.05; Mo 3.01 6.00 3.05; Mo 6.01 3.00 3.05; Mo 10.51 4.50 1.71; Mo 1.51 1.50 1.71; Mo 1.51 7.50 1.71; Mo 4.51 4.50 1.71; Mo 7.51 1.50 1.71; Mo 7.51 7.50 1.71"}}, {"copies": 22, "per_nm²": 20.4, "each_further_copy_eV": {"rev-vdW-DF2": 0.37, "r²SCAN+rVV10": 0.38, "optB88-vdW": 0.41, "RPBE": 0.38, "range": "0.04 eV, 10% of their mean size (0.04 eV without RPBE)", "signs": "agree"}, "mean_of_all_copies_eV": {"rev-vdW-DF2": 0.54, "r²SCAN+rVV10": 0.57, "optB88-vdW": 0.51, "RPBE": 0.58}, "in_rev-vdW-DF2": {"copies_by_their_bonds": {"Mo to 4 Mo": 6, "Mo to 1 Mo": 6, "Mo to 4 Mo and 1 N": 6, "no bond to the slab": 4}, "bonds_to_the_slab_Å": {"Mo–Mo": "2.73 to 3.39", "Mo–N": "2.08 to 2.11"}, "to_the_nearest_other_copy_Å": "2.44 to 2.56", "contacts_of_bonding_length_between_copies": {"Mo–Mo": 80}, "mean_bader_charge_e": 0.07, "work_function_eV": 4.12, "largest_move_of_a_slab_atom_Å": 0.39, "the_last_copy_is_bonded": "Mo to 1 Mo", "the_last_copy's_wavenumbers_cm-1": "97 108 181", "structure_Å": "Mo 1.51 4.50 1.54; Mo 4.51 1.48 1.70; Mo 4.52 7.52 1.70; Mo 7.51 4.50 1.53; Mo 10.51 1.48 1.70; Mo -1.49 7.52 1.70; Mo 9.01 0.00 3.13; Mo 9.21 6.16 3.25; Mo -0.18 2.86 3.24; Mo 3.01 0.00 3.14; Mo 3.20 6.15 3.24; Mo 5.82 2.85 3.25; Mo -1.49 4.50 1.69; Mo 1.52 1.54 1.76; Mo 1.50 7.46 1.76; Mo 4.52 4.50 1.69; Mo 7.52 1.55 1.76; Mo 7.51 7.46 1.76; Mo 2.83 3.34 3.24; Mo 0.19 5.66 3.24; Mo 8.82 3.36 3.24; Mo 6.20 5.64 3.24"}}], "denser_layers": "With 24 copies DFT's relaxations left no such layer: a copy rose out of contact with the slab (1 start). So the last row is where the search ended, and a real layer may saturate before or after it.", "unevenness": "In rev-vdW-DF2 these counts lie above patches of a thinner and a denser layer: 4 (3.07 eV a cell), 6 (3.50 eV a cell), 8 (3.76 eV a cell), 10 (4.39 eV a cell), 12 (3.96 eV a cell), 14 (3.68 eV a cell), 18 (0.66 eV a cell). Either the copies gather into islands, or the denser layer rebuilds the face, or the cell or the search missed a lower arrangement.", "lower_structures": ["In rev-vdW-DF2, with 10 in the cell, a start in which one of the slab's atoms left its site ended 0.39 eV a cell lower, so that layer is at best metastable.", "In rev-vdW-DF2, with 12 in the cell, a start in which one of the slab's atoms left its site ended 0.49 eV a cell lower, so that layer is at best metastable.", "In rev-vdW-DF2, with 22 in the cell, a start in which a copy rose out of contact with the slab ended 0.50 eV a cell lower, so that layer is at best metastable."], "whether_the_methods_agree_on_further_copies": {"margin_eV": 0.05, "on_each_member's_sign": {"agree": 6, "disagree": 0}, "on_each_pair's_order": {"agree": 14, "disagree": 0, "too_close_to_tell": 1}}, "doubts": ["Some of these results are doubtful; see the notes after them."], "notes_on_the_results": {"doubts": ["With 4, 6, 8, 10, 12, 18 in the cell, the vibrating copy is bonded to a light atom of the slab, which is held still. By the reduced mass that can put the bond's stretch a quarter or more too low.", "With 8, 10 in the cell, atoms of the slab move by up to 1.3 Å, which the listed structures don't show. So those energies include a lifting of atoms or a rebuilding of the face, which wasn't searched for itself. They can lie several eV a cell above the lowest, so no further copy's energy is listed between such a row and the next."]}, "run_times": ["a search for a fragment's layers with the learned potential PET-MAD (133 atoms): 3,142 s on 16 vCPUs (AMD EPYC).", "anneals by molecular dynamics, and relaxations with a learned potential, and not DFT, 10 runs (109 to 132 atoms): 102 to 157 s each on one shared H100.", "relaxations with a learned potential, and not DFT, 10 runs (109 to 132 atoms): 1 to 3 s each on one shared H100.", "rev-vdW-DF2 relaxation of a slab in our DFT code, 36 runs (108 to 132 atoms): 56 to 1,097 s each on 16 vCPUs (AMD EPYC, Intel Xeon).", "rev-vdW-DF2 single point on a slab in our DFT code, with a search for lower electronic states, 11 runs (108 to 130 atoms): 31 to 1,487 s each on 16 vCPUs (AMD EPYC, Intel Xeon).", "r²SCAN+rVV10 single point on a slab in our DFT code, with a search for lower electronic states, 10 runs (108 to 130 atoms): 223 to 1,008 s each on 16 vCPUs (AMD EPYC, Intel Xeon).", "optB88-vdW single point on a slab in our DFT code, with a search for lower electronic states, 10 runs (108 to 130 atoms): 73 to 271 s each on 16 vCPUs (AMD EPYC, Intel Xeon).", "RPBE single point on a slab in our DFT code, with a search for lower electronic states, 10 runs (108 to 130 atoms): 82 to 204 s each on 16 vCPUs (AMD EPYC, Intel Xeon).", "rev-vdW-DF2 force constants of an adsorbate by finite differences in our DFT code, 9 runs (109 to 130 atoms): 142 to 534 s each on 16 vCPUs (AMD EPYC, Intel Xeon)."]}